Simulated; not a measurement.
{"formula": "Th(SO4)(OH)2", "space_group": "Pnma", "property": "lattice thermal conductivity", "of": {"temperature_K": 300}, "method": {"name": "the phonons' Boltzmann equation with three-phonon, four-phonon and isotope scattering, and wave-like tunnelling between branches, on forces from r²SCAN", "program": "The DFT code, phono3py 4.13 and FourPhonon 1.3, with our own scripts for the force constants", "known_error": "In our tests near 300 K, some in PBEsol, crystals that were too anharmonic for this method or had imaginary modes came out at 0.3 to 4 times the measured value."}, "notes": ["An element's sites are numbered in the order in which the structure lists them.", "Wavevectors q are in the reciprocal axes of the conventional cell.", "The vibrations are calculated without spin–orbit coupling, which can shift them with such heavy atoms.", "The remaining notes are on the crystal's structure and ground state.", "The gap in r²SCAN is typically 20 to 30% too narrow, by our tests."], "caution": "Some of these results are doubtful; see the notes after them.", "values": {"conductivity_W_per_m_K": null}, "structure": {"cell": {"a": 11.752, "b": 6.065, "c": 7.11}, "sites": [["Th", "4c", 0.0633, 0.25, 0.1484], ["H", "8d", 0.1603, -0.0178, 0.8338], ["S", "4c", 0.3609, 0.25, 0.948], ["O", "4c", 0.272, 0.25, 0.0956], ["O", "4c", 0.4735, 0.25, 0.0375], ["O", "8d", 0.0881, 0.5023, 0.8979], ["O", "8d", 0.1539, 0.5516, 0.3297]], "relaxed_in": "r²SCAN", "starting_structure": "a measured one from the Crystallography Open Database"}, "ground_state": {"method": "r²SCAN", "program": "dft", "energy_above_hull_meV_per_atom": 0, "magnetic_order": "none"}, "notes_on_the_results": {"notes": ["The conductivity isn't settled, since the calculation gives its phonons a mean width of 16.9% of their frequencies, counting none as over 100%, which is too wide for the method, whose limit is 8%. That width may be the method's error, since the crystal has stiff bonds, with phonons up to 3739 cm⁻¹, and where such bonds swing, as in a molecular ion, this method can overstate four-phonon scattering. Without four-phonon scattering, whose calculated rates are unsure once they are so high, the mean width would be 2.5%. The fitted force constants give no imaginary phonon.", "The solution itself came to 1.30 W/(m K), as a mean over directions. That and the figures below may be far off, and count as no values. In our tests, crystals that were too anharmonic mostly came out at 0.4 to 0.9 times their measured conductivities, but CuI at 4 times. The force constants were fitted to the forces in 36 randomly displaced supercells, with Born charges found by perturbation theory with r²SCAN.", "By direction, the solution came to 1.19 W/(m K) along a, 1.53 along b and 1.18 along c.", "The heat capacity is 2.07 MJ/(m³ K). In displacements as large as classical thermal motion's, the cubic forces are 15% of the harmonic ones. The strongest bonds set that figure, which says little of a loosely held atom. Over all the modes, most of which carry little heat, the phonons' widths are on average 16.9% of their frequencies, and would be 2.5% without four-phonon scattering. Four-phonon collisions make 42% of the scattering of those that carry the heat.", "Half of the heat is carried by phonons below 43 cm⁻¹, and nine tenths below 178, in a spectrum that reaches 3739 and whose widest gap runs from 1221 to 3715. Half is carried by free paths of over 8.7 nm, in modes that hold 0.80% of the heat capacity. Half is carried by phonons that are faster than 2.1 km/s, and half by those that live longer than 4.3 ps. These medians follow whichever modes still carry the heat, so more scattering can raise them.", "By frequency, in steps of 50 cm⁻¹ from zero, the shares of the heat are 60, 22, 6, 4, 2, 0 and 2%, with 5% above 350. By branch, counted from the lowest at each wavevector, the first 6 carry 19, 35, 6, 10, 3 and 2%, and the other 114 together 25%.", "These are the 8 modes with the largest shares of the heat on this mesh of 105 wavevectors, each with its number of equivalent wavevectors, its frequency, speed and lifetime, and their joint share: branch 2 at q = (0, 1/7, 0), ×2, 23 cm⁻¹, 3.0 km/s, 23 ps, 6.5%; branch 1 at q = (0, 0, 1/5), ×2, 25 cm⁻¹, 2.5 km/s, 22 ps, 5.8%; branch 2 at q = (1/3, 0, 0), ×2, 26 cm⁻¹, 2.6 km/s, 17 ps, 5.2%; branch 2 at q = (1/3, 1/7, 1/5), ×8, 37 cm⁻¹, 2.3 km/s, 7.4 ps, 4.9%; branch 4 at q = (0, 1/7, 1/5), ×4, 54 cm⁻¹, 3.4 km/s, 4.5 ps, 3.5%; branch 2 at q = (0, 0, 1/5), ×2, 26 cm⁻¹, 2.5 km/s, 12 ps, 3.1%; branch 2 at q = (1/3, 0, 1/5), ×4, 29 cm⁻¹, 2.1 km/s, 9.2 ps, 2.9%; branch 4 at q = (1/3, 0, 0), ×2, 36 cm⁻¹, 3.5 km/s, 4.7 ps, 2.7%. The modes nearest Γ also stand for the longer waves that the mesh misses, so their shares, and those of the lowest frequencies, depend on the mesh. The four-phonon rates are sampled at random, so the lifetime and share of a mode that is scattered mostly that way can be far off.", "It would be 79% higher without four-phonon scattering, the same with one isotope of each element, and the same by relaxation times, which treat every collision as resisting the flow. Tunnelling between modes gives 44% of it, or 0.57 W/(m K), which is left out of the shares of the heat above. Our own correction for the longest sound waves, which phono3py's mesh samples poorly, gives 10% of the conductivity. In grains of 100 nm, whose walls scatter every phonon, it is 1.19 W/(m K), or 92% as much. That includes 0.57 W/(m K) of tunnelling, which was calculated again with the walls' scattering added to the modes' widths. Of the heat in those grains, tunnelling aside, half is carried below 47 cm⁻¹ and nine tenths below 207, and the lowest three branches carry 55%. With tunnelling, the conductivity within such a grain is 1.10 W/(m K) along a, 1.40 along b and 1.06 along c. Tunnelling isn't calculated again for the mean values without four-phonon scattering and with one isotope of each element, but is held at 0.57 W/(m K).", "By the fitted force constants, the lowest optical mode at Γ is 35 cm⁻¹, with 58% of its kinetic energy on O (42% on O4) and 33% on Th; and the lowest mode of the waves that double the cell, at q = (1/2, 0, 0), is 28 cm⁻¹, moving the atoms mostly along b, with 58% of its kinetic energy on Th and 32% on O (18% on O4). Under 40 cm⁻¹ the fit can be off by tens of cm⁻¹, and can hide a weak instability. A mode can be low because its atoms are heavy, so these shares needn't show which atom is held most loosely.", "At 300 K its phonons are strongly damped. Heat then also shifts their frequencies, which is left out, and can change the value by a third or more. The widths and the four-phonon share may be too high, and the conductivity too low, since the crystal has stiff bonds, with phonons up to 3739 cm⁻¹, and where such bonds swing, as in a molecular ion, this method can overstate four-phonon scattering. Hydrogen's zero-point motion is large, and its effect on the force constants is left out. In our test, r²SCAN gave LiH 1.5 times its measured conductivity, and NaH 3 times a pressed pellet's.", "A separate calculation of its harmonic spectrum, by frozen waves, found no imaginary mode at its own wavevectors."]}, "run_times": {"this_property": ["Drawing of randomly displaced supercells: 3 s on 4 vCPUs (AMD EPYC).", "r²SCAN single point, 40 runs: from 10 s (120 atoms, 2 k-points) to 53 s (200 atoms, 6 k-points) on 16 vCPUs, summing to 14 min.", "r²SCAN DFPT permittivity and Born charges with their ground state (40 atoms, 16 k-points, further k-points of its own for the field's response): 20 s on 16 vCPUs (AMD EPYC).", "phono3py and FourPhonon, phonon Boltzmann transport with three-phonon scattering and randomly sampled four-phonon processes, after a fit of force constants to given forces (40 atoms, 105 three-phonon q-points): 8.2 min on 16 vCPUs (AMD EPYC).", "Together these used 6.1 vCPU-hours."]}}